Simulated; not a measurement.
{"title": "Selective deposition: binding and first reactions of B₂H₆ [diborane] on dried amorphous SiO₂, with strained, exposed Si and 1.4 free OH per nm²", "notation": "A star marks what is bound to the surface.", "series": [{"series": "Selective deposition: B₂H₆ [diborane] on each surface", "what_changes": "the surface"}, {"series": "Selective deposition: each precursor on dried amorphous SiO₂, with strained, exposed Si and 1.4 free OH per nm²", "what_changes": "the precursor"}], "method": {"slab": "The slab was cut from a glass that the learned potential PET-MAD-S 1.6 quenched from the melt, and that r²SCAN+rVV10 relaxed to zero stress. Its lower part is held, and the cut bonds there are capped with H or OH. That potential chose which silanols to condense, and annealed the top, and r²SCAN+rVV10 then chose among several forms. For this record DFT relaxed all but the 34 held atoms of the slab's 95 (Si₂₉H₈O₅₈), in a periodic cell of 12.05 by 12.04 Å at 91° (1.45 nm²) that is 27.5 Å high.", "dft": "Plane-wave PAW DFT in our DFT code, with a cutoff of 540 eV (around which the plane waves fade out), the Γ point alone, Gaussian smearing of 0.01 eV and a dipole correction. Each gas is one molecule in a box, at the same cutoff. Structures were converged on r²SCAN+rVV10's own forces, to 0.03 eV/Å unless a doubt says otherwise, by our optimiser, in which a learned potential only chooses the next point. Each energy is then a single point with a search for lower electronic states, magnetic ones included. The values in HSE06-D3(BJ), optB88-vdW, rev-vdW-DF2 and ωB97M-V are such single points on r²SCAN+rVV10's structures, and not those methods' own minima or saddles. VASP 6.6.1 repeated r²SCAN+rVV10's single points, with its own PAW datasets and a cutoff of 600 eV.", "search_for_poses": "Poses of the whole molecule were proposed by the learned potential PET-MAD-S 1.6.0 and another learned potential, from 240 starts and by brief heating. DFT relaxed 6 of the lowest. The bound state is the lowest that stayed whole, of those and of the reactions' own starts, and a lower one may exist.", "search_for_reactions": "The sorts of reaction were chosen by rule, from the molecule's groups and the face's sites. Each was searched with the potential PET-MAD (PET-MAD-S 1.6, learned from r²SCAN without spin), with D3(BJ) added, from many docked starts at a few sites of each kind and from the lowest poses, by climbing from half-made bonds and by driving them. A second search with a learned potential proposed further paths. DFT followed the likeliest paths of the likeliest sorts, going by their tops and by how firmly their products are held. A product is its own path's, and a lower one may lie at another site. A saddle has a negative curvature in DFT, and was followed down on both sides. No barrier was searched for between the gas, the bound state and a path's own start. A lower path, or another reaction altogether, may exist.", "warnings": "The optimiser's points go through the program's interface for dynamics, which can warn of a trajectory's energy whenever the search jumps to an unrelated structure. A real change of electronic state at a given structure shows against its single point, and is then listed as a doubt.", "states": "All of these are r²SCAN+rVV10's, unless a key names another method. An atom's number is its place in the cell, and a bonded neighbour is any atom within about 1.3 times the sum of the covalent radii, which at a saddle can be a mere contact. Energies count from the surface before the step, with any arriving gas far away. An imaginary wavenumber is from DFT's curvature along a direction that the optimiser's model gave, so its size is a lower limit. A slab's gap and edges are those of the whole thin slab at its k-points, surface states and underside included, so they aren't the material's own. Where a molecule has no bound empty level, its LUMO is a state of its box. The dipole is the whole cell's, and is positive where its positive end is on top. Lists of vibrations hold the other atoms still, and so can give a smaller imaginary one. Positions are those of the molecule and the atoms that hold it, with the vacuum along +z."}, "known_errors": ["This method's transition states missed our check against measurements: r²SCAN+rVV10 put 18 of 19, mostly of small molecules on silicon and metals, lower against the gas than experiments do, and was off by 0.38 eV on average (76% of their mean size, or 3.7 decades in a rate at 250 °C), and rev-vdW-DF2 by 0.30 eV (59%). A second check judged r²SCAN+rVV10's mean errors by pass marks that we fixed beforehand. Its measurements are mostly of small molecules, and its desorptions mostly of weakly bound ones, near 200 K. The 55 free-energy barriers to desorption from metals were 22% off, mostly too high, which passes, but is no better than guessing one value for all (rev-vdW-DF2 was 30% off, mostly too low, and misses). Without Au and Ag r²SCAN+rVV10's error is 32%, which would miss. The 31 on bare oxides and graphite were 18% off, which passes (rev-vdW-DF2 was 29% off, and misses). The 20 prefactors of desorption were 1.5 decades off, mostly too high, which only just passes, but is no better than guessing one value for all. The 16 free-energy barriers to a first reaction on metals were 26% off, mostly too low, which misses (rev-vdW-DF2 was 26% off, mostly too low, and misses). The 14 free-energy barriers to a layer's decomposition on metals were 51% off, mostly too high, which misses, and is no better than guessing one value for all (rev-vdW-DF2 was 50% off, and misses). The worst was four times too high, in a perfect layer that left its fragments no free site, and 3 more layers gave no value. The 10 chances that a precursor reacts at a collision were 4.2 decades off, too high in 8, which misses, and is no better than guessing one value for all (rev-vdW-DF2 was 4.0 decades off, too high in 8, and misses). About half of those references are our estimates from the dose that saturates a face, whereas the calculation is for its best site. The 12 chances that H₂ or CH₄ reacts at a collision with a metal were 1.6 decades off, too high in 12, which passes (rev-vdW-DF2 was 1.0 decades off, too high in 10, and passes). The 43 full layers' densities were 27% off, which misses. On metals the outcome was right for 42 of 43 molecules that react on heating, and 18 of 27 that leave whole, which misses. Another 5 of its slowest cases hadn't ended. No rate was checked for a precursor of Mo, Ru or Hf, on a native oxide, or for any precursor on a layer.", "In r²SCAN+rVV10, 39 bound states moved by 0.02 eV on average (1% of the binding), and by 0.2 eV at most. The tops of 34 fastest reactions moved by 0.11 eV (11% of the barrier): four were lower by 0.1 to 0.5 eV, and three were higher, the worst by 0.8 and 1.2 eV. Once a slower reaction's top fell by 0.5 eV, which made it the fastest. Both searches share their potentials and their rules for sites, so they can miss the same path.", "Outside the rates, energies are electronic ones, extrapolated to no smearing, with no zero-point, thermal or entropy terms and no spin–orbit coupling. They hold for this slab and coverage, and the slab's size wasn't varied for this case.", "The face is one ideal slab, without steps, defects or impurities other than any that its description names, and it carries one such molecule in each cell.", "These are calculated steps on ideal slabs, and no forecast of whether or where a film grows, even where the methods agree. A rule that we built on such steps called 22 of 50 published cases of selective deposition rightly (44%), where always saying “no selectivity” gets 25.", "The dried SiO₂ slab isn't in its lowest form. The values here count from the slab as it was prepared, unless they say otherwise."], "doubts": ["This is one patch of 1.5 nm² of one glass, whose sites differ from each other and from other patches'. It has strained small rings, and hollows about 5 Å deep. Its two silanols are a vicinal pair, with no hydrogen bond. One top Si is strongly flattened, and may be unusually reactive."], "binding": {"value": {"quantity": "adsorption energy, which is negative where it binds. With its sign turned it's the barrier to desorption, if none lies in the way of adsorption", "eV": {"r²SCAN+rVV10": -0.38, "HSE06-D3(BJ)": -0.45, "optB88-vdW": -0.52, "rev-vdW-DF2": -0.39, "ωB97M-V": -0.41, "r²SCAN+rVV10 in VASP": -0.39}, "agreement": "The slab's 5 methods with dispersion agree on the sign, and span 0.14 eV, or 37% of r²SCAN+rVV10's value."}, "relaxed_poses_above_the_lowest_in_r²SCAN+rVV10_eV": "0.00, 0.00, 0.01, 0.02, 0.04, 0.15. These are the relaxations' own energies, before any search for a lower magnetic state.", "held_by": "no bond or hydrogen bond, going by distances", "shortest_distances_Å": {"its H to the face's H": 2.0}, "states": {"the surface alone": {"bonded_neighbours_Å": {"H92": "O91 0.96"}, "bader_charges_e": {"H92": 0.61}, "gap_eV": {"r²SCAN+rVV10": 5.8, "HSE06-D3(BJ)": 6.91}, "band_edges_from_the_vacuum_eV": {"r²SCAN+rVV10": {"highest_filled": -8.0, "lowest_empty": -2.2}, "HSE06-D3(BJ)": {"highest_filled": -8.93, "lowest_empty": -2.02}}, "dipole_e_Å": -0.41}, "the free molecule": {"bonded_neighbours_Å": {"B96": "H99 1.19, H97 1.19, H102 1.31, H98 1.31, B100 1.75", "H99": "B96 1.19"}, "bader_charges_e": {"B96": 1.89, "H99": -0.61}, "homo_lumo_gap_eV": {"r²SCAN+rVV10": 6.54, "HSE06-D3(BJ)": 7.48}}, "the bound molecule": {"bonded_neighbours_Å": {"H92": "O91 0.96", "B96": "H97 1.19, H99 1.19, H98 1.31, H102 1.31, B100 1.75", "H99": "B96 1.19"}, "bader_charges_e": {"H92": 0.61, "B96": 1.88, "H99": -0.62, "sum over the atoms from the gas": 0.01}, "gap_eV": {"r²SCAN+rVV10": 5.83, "HSE06-D3(BJ)": 6.96}, "dipole_e_Å": -0.38}}, "vibrations": {"method": "r²SCAN+rVV10, harmonic, with imaginary wavenumbers written as negative", "moving_atoms": "H6B2", "zero_point_energy_less_the_reactants_eV": 0.02, "wavenumbers_per_cm": [2707, 2654, 2609, 2562, 2176, 2039, 1857, 1682, 1201, 1182, 982, 979, 946, 909, 896, 850, 821, 352, 130, 99, 88, 65, 40, 24]}, "positions_Å": "O91 7.39 6.77 15.59; H92 6.44 6.63 15.64; B96 4.37 5.14 15.28; H97 4.80 5.24 14.17; H98 3.07 4.99 15.24; H99 4.62 5.94 16.12; B100 3.35 3.78 15.69; H101 2.93 3.69 16.80; H102 4.66 3.95 15.74; H103 3.10 2.98 14.85"}, "reactions": [{"sort": "scission of its B–H bond", "equation": "B₂H₆ → B₂H₅* + H*, in which further bonds part too, opening one of the face's Si–O bonds", "reacting_bonds": {"where_the_path's_search_began": "with the molecule's B brought to an O atom bonded to two Si, and its H to a Si atom bonded to four O, across the bond between those", "bonds_to_form": ["B96–O66", "H97–Si71"], "bonds_to_break": ["B96–H97", "O66–Si71"]}, "outcome": "One saddle was found on the path.", "doubts": ["Some of these results are doubtful; see the notes after them."], "values": [{"quantity": "barrier, from the bound molecule to the highest saddle", "eV": {"r²SCAN+rVV10": 0.56, "HSE06-D3(BJ)": 0.6, "optB88-vdW": 0.64, "rev-vdW-DF2": 0.57, "ωB97M-V": 0.71, "r²SCAN+rVV10 in VASP": 0.56}, "agreement": "The slab's 5 methods with dispersion span 0.15 eV, or 27% of r²SCAN+rVV10's value."}, {"quantity": "energy of the highest saddle, from the reactants apart", "eV": {"r²SCAN+rVV10": 0.17, "HSE06-D3(BJ)": 0.15, "optB88-vdW": 0.12, "rev-vdW-DF2": 0.19, "ωB97M-V": 0.3, "r²SCAN+rVV10 in VASP": 0.17}, "agreement": "The slab's 5 methods with dispersion agree on the sign, and span 0.18 eV, or 106% of r²SCAN+rVV10's value."}, {"quantity": "reaction energy with all the products on the surface, from the reactants apart", "eV": {"r²SCAN+rVV10": -1.64, "HSE06-D3(BJ)": -1.7, "optB88-vdW": -1.68, "rev-vdW-DF2": -1.53, "ωB97M-V": -1.63, "r²SCAN+rVV10 in VASP": -1.66}, "agreement": "The slab's 5 methods with dispersion agree on the sign, and span 0.17 eV, or 10% of r²SCAN+rVV10's value."}], "states": [{"state": "the path's start", "is": "a minimum", "energy_eV": -0.3, "lengths_Å": {"B96–O66": 3.26, "H97–Si71": 3.01, "B96–H97": 1.19, "O66–Si71": 1.66}, "bonded_neighbours_Å": {"O66": "Si71 1.66, Si57 1.66", "Si71": "O65 1.65, O66 1.66, O78 1.67, O90 1.69", "B96": "H99 1.19, H97 1.19, H98 1.31, H102 1.31, B100 1.75", "H97": "B96 1.19"}, "bader_charges_e": {"O66": -1.66, "Si71": 3.31, "B96": 1.89, "H97": -0.62, "sum over the atoms from the gas": 0.01}, "gap_eV": {"r²SCAN+rVV10": 5.81, "HSE06-D3(BJ)": 6.96}, "dipole_e_Å": -0.38}, {"state": "the saddle", "is": "a saddle", "energy_eV": 0.17, "lengths_Å": {"B96–O66": 1.84, "H97–Si71": 1.68, "B96–H97": 1.26, "O66–Si71": 1.82}, "angles_deg": {"H97–B96–O66": 90, "Si71–O66–B96": 81, "B96–H97–Si71": 107, "O66–Si71–H97": 79}, "imaginary_wavenumber_per_cm": 318, "bonded_neighbours_Å": {"O66": "Si57 1.68, Si71 1.82, B96 1.84", "Si71": "O65 1.66, O78 1.68, O90 1.69, O66 1.82, H97 1.68", "B96": "H99 1.18, H97 1.26, H98 1.32, B100 1.84, O66 1.84", "H97": "B96 1.26, Si71 1.68"}, "bader_charges_e": {"O66": -1.6, "Si71": 3.29, "B96": 1.92, "H97": -0.73, "sum over the atoms from the gas": -0.04}, "gap_eV": {"r²SCAN+rVV10": 5.72, "HSE06-D3(BJ)": 6.85}, "dipole_e_Å": -0.41, "other_bonds_since_the_reactants": "B96–H102 parted"}, {"state": "the path's end", "is": "a minimum", "energy_eV": -1.64, "lengths_Å": {"B96–O66": 1.38, "H97–Si71": 1.45, "B96–H97": 2.42, "O66–Si71": 3.17}, "bonded_neighbours_Å": {"O66": "B96 1.38, Si57 1.63", "Si71": "H97 1.45, O78 1.62, O65 1.64, O90 1.66", "B96": "H99 1.19, H98 1.37, H103 1.38, O66 1.38, B100 1.78", "H97": "Si71 1.45"}, "bader_charges_e": {"O66": -1.66, "Si71": 3.23, "B96": 2.1, "H97": -0.7, "sum over the atoms from the gas": 0.1}, "gap_eV": {"r²SCAN+rVV10": 6.18, "HSE06-D3(BJ)": 7.22}, "dipole_e_Å": -0.32, "other_bonds_since_the_reactants": "B96–H103 formed, and B96–H102 parted"}], "vibrations_at_its_top": {"method": "r²SCAN+rVV10, harmonic, with imaginary wavenumbers written as negative", "moving_atoms": "H6B2OSi", "zero_point_energy_less_the_reactants_eV": 0.02, "wavenumbers_per_cm": [2699, 2657, 2571, 2389, 2211, 2188, 1790, 1609, 1229, 1139, 1109, 1055, 1005, 894, 835, 800, 719, 646, 580, 529, 478, 413, 397, 380, 263, 233, 182, 92, 45, -297]}, "positions_Å": {"the saddle": "Si57 11.40 10.66 12.90; O65 10.16 13.48 13.39; O66 10.27 11.16 14.04; Si71 9.15 12.57 14.34; O78 8.52 13.97 15.02; O90 7.71 11.69 14.45; B96 10.83 11.62 15.74; H97 9.81 12.35 15.87; H98 11.94 12.02 15.13; H99 10.75 10.57 16.27; B100 12.24 12.73 16.16; H101 13.29 12.24 16.47; H102 11.39 12.42 17.00; H103 12.15 13.86 15.80", "the path's end": "Si57 11.70 10.39 12.80; O65 9.99 13.26 13.46; O66 10.84 10.50 14.18; Si71 8.90 12.96 14.66; O78 8.33 14.44 14.97; O90 7.57 11.97 14.55; B96 11.08 10.56 15.54; H97 9.63 12.48 15.82; H98 12.32 10.14 15.95; H99 10.29 10.10 16.30; B100 12.51 11.38 16.21; H101 13.28 11.87 15.44; H102 12.66 11.43 17.39; H103 11.35 11.84 15.98"}, "notes_on_the_results": {"doubts": ["By the path's end, B96–H103 formed, and B96–H102 parted too. The energies include that."]}}, {"sort": "exchange of its H with the face's O–H", "equation": "O–H* + B₂H₆ → O–B₂H₅* + H₂", "reacting_bonds": {"where_the_path's_search_began": "at an OH bonded to one Si, with that group's own hydrogen", "bonds_to_form": ["H92–H98", "B96–O91"], "bonds_to_break": ["O91–H92", "B96–H98"], "bonds_free_to_break_or_stay": ["B100–H98"]}, "outcome": "Two saddles were found on the path.", "doubts": ["Some of these results are doubtful; see the notes after them."], "values": [{"quantity": "barrier, from the bound molecule to the highest saddle", "eV": {"r²SCAN+rVV10": 1.08, "HSE06-D3(BJ)": 1.15, "optB88-vdW": 1.14, "rev-vdW-DF2": 1.1, "ωB97M-V": 1.12, "r²SCAN+rVV10 in VASP": 1.09}, "agreement": "The slab's 5 methods with dispersion span 0.07 eV, or 6% of r²SCAN+rVV10's value."}, {"quantity": "energy of the highest saddle, from the reactants apart", "eV": {"r²SCAN+rVV10": 0.69, "HSE06-D3(BJ)": 0.71, "optB88-vdW": 0.62, "rev-vdW-DF2": 0.71, "ωB97M-V": 0.71, "r²SCAN+rVV10 in VASP": 0.7}, "agreement": "The slab's 5 methods with dispersion agree on the sign, and span 0.09 eV, or 13% of r²SCAN+rVV10's value."}, {"quantity": "energy of the path's last minimum, from the reactants apart. It lies near or above the products apart, and no barrier between the two is known", "eV": {"r²SCAN+rVV10": 0.06, "HSE06-D3(BJ)": 0.13, "optB88-vdW": -0.09, "rev-vdW-DF2": 0.04, "ωB97M-V": 0.04, "r²SCAN+rVV10 in VASP": 0.04}, "agreement": "The slab's 5 methods with dispersion disagree on the sign, and span 0.22 eV, about a value near zero."}, {"quantity": "reaction energy with the by-product in the gas, from the reactants apart", "eV": {"r²SCAN+rVV10": -0.53, "HSE06-D3(BJ)": -0.48, "optB88-vdW": -0.68, "rev-vdW-DF2": -0.56, "ωB97M-V": -0.56, "r²SCAN+rVV10 in VASP": -0.51}, "agreement": "The slab's 5 methods with dispersion agree on the sign, and span 0.20 eV, or 38% of r²SCAN+rVV10's value."}], "states": [{"state": "saddle 1", "is": "a saddle", "energy_eV": 0.69, "lengths_Å": {"H92–H98": 2.01, "B96–O91": 1.8, "O91–H92": 0.96, "B96–H98": 1.75, "B100–H98": 1.21}, "angles_deg": {"O91–H92–H98": 88, "B96–H98–H92": 78, "B100–H98–H92": 141, "H92–O91–B96": 115, "H98–B96–O91": 76}, "imaginary_wavenumber_per_cm": 495, "bonded_neighbours_Å": {"O91": "H92 0.96, Si72 1.67, B96 1.80", "H92": "O91 0.96", "B96": "H99 1.19, H97 1.21, H102 1.38, O91 1.80, B100 1.91", "H98": "B100 1.21", "B100": "H101 1.20, H103 1.20, H98 1.21, H102 1.26, B96 1.91"}, "bader_charges_e": {"O91": -1.43, "H92": 0.63, "B96": 1.92, "H98": -0.58, "B100": 1.81}, "gap_eV": {"r²SCAN+rVV10": 5.12, "HSE06-D3(BJ)": 5.94}, "dipole_e_Å": -0.54}, {"state": "the path's end", "is": "a minimum", "energy_eV": 0.06, "lengths_Å": {"H92–H98": 0.83, "B96–O91": 1.36, "O91–H92": 2.61, "B96–H98": 3.04, "B100–H98": 1.37}, "bonded_neighbours_Å": {"O91": "B96 1.36, Si72 1.63", "H92": "H98 0.83, B100 1.36", "B96": "H99 1.20, H97 1.20, O91 1.36", "H98": "H92 0.83, B100 1.37", "B100": "H101 1.19, H102 1.20, H103 1.20, H92 1.36, H98 1.37"}, "bader_charges_e": {"O91": -1.64, "H92": 0.01, "B96": 2.1, "H98": -0.06, "B100": 1.83}, "gap_eV": {"r²SCAN+rVV10": 5.55, "HSE06-D3(BJ)": 6.51}, "dipole_e_Å": -0.33, "other_bonds_since_the_reactants": "H92–B100 formed, and B96–B100 and B96–H102 parted"}, {"state": "the surface after the step", "is": "a minimum", "lengths_Å": {"B96–O91": 1.53}, "bonded_neighbours_Å": {"O91": "B96 1.53, B100 1.53, Si72 1.66", "B96": "H99 1.19, H97 1.20, H102 1.34, O91 1.53, B100 1.91", "B100": "H101 1.19, H103 1.19, H102 1.34, O91 1.53, B96 1.91"}, "bader_charges_e": {"O91": -1.66, "B96": 1.99, "B100": 1.99}, "gap_eV": {"r²SCAN+rVV10": 5.76, "HSE06-D3(BJ)": 6.72}, "band_edges_from_the_vacuum_eV": {"r²SCAN+rVV10": {"highest_filled": -8.01, "lowest_empty": -2.25}, "HSE06-D3(BJ)": {"highest_filled": -8.76, "lowest_empty": -2.04}}, "dipole_e_Å": -0.49, "other_bonds_since_the_reactants": "O91–B100 formed"}], "notes_on_the_results": {"doubts": ["By intermediate 1, B96–B100 parted too. The energies include that.", "By the path's end, H92–B100 formed, and B96–H102 parted too. The energies include that."]}}], "rates": {"about": "Rates are by transition-state theory, from each named method's energies on r²SCAN+rVV10's structures, with a value for each temperature. The spread is the range of the methods' logarithms. rev-vdW-DF2 and optB88-vdW are close kin, so their agreement shows little. Gases are ideal, with their translation, rigid rotation, symmetry number and spin. Calculated vibrations are r²SCAN+rVV10's harmonic ones, of the whole molecule and of the surface's light atoms that it engages. A small imaginary one counts as real, and any under 50 cm⁻¹ is raised to that. Estimated vibrations come from a rule of ours, which turns a gas's rigid motions into soft vibrations and is fitted to calculated ones, so their prefactors are only typical ones. On 919 calculated states, most of them outside that fit, it misses the free energy's thermal part by 12% on average (about 13-fold in a rate at 280 °C), and by far more with bulky ligands, so it's shifted to match a like calculated state where there is one. Every site is taken to cover 0.2 nm², to match the calculated one, to ignore its neighbours and to trap each molecule that strikes it while it's empty. Desorption follows from that by detailed balance. “At once” marks a constant over kT/h, about 10¹³ s⁻¹, where this theory fails and no spread is given. A reaction's rate is how fast an unreacted site is converted for good, if that were its only reaction. A product can fall back until its by-product leaves, or until a further step uses it up, which is assumed to take a second. Only the time that a site spends unreacted is counted, so a rate can exceed that step's. The rate includes the wait for a molecule, so it can't exceed the collisions, and methods that all reach that limit may still differ on the barrier. Tunnelling, other conformers and a weakly bound molecule's free gliding are left out, so the spread isn't the whole error. These are single steps on an ideal face, and not rates of growth.", "celsius": [150, 250, 350, 450], "gas_pressure_Pa": 10, "log10_collisions_with_a_site_per_second": [4.7, 4.6, 4.6, 4.6], "the_whole_molecule": {"vibrations": "calculated", "entropy_of_adsorption_J_per_mol_K_at_250_C_and_1_bar": -113, "desorption": {"log10_prefactor_per_second_at_250_C": 14.3, "arrhenius_activation_energy_eV_at_250_C": {"r²SCAN+rVV10": 0.28, "rev-vdW-DF2": 0.28, "optB88-vdW": 0.41, "HSE06-D3(BJ)": 0.34, "ωB97M-V": 0.3}, "log10_rate_constant_per_second": {"r²SCAN+rVV10": [11.0, 11.7, 12.1, 12.4], "rev-vdW-DF2": [11.0, 11.7, 12.1, 12.4], "optB88-vdW": [9.4, 10.4, 11.0, 11.4], "HSE06-D3(BJ)": [10.3, 11.1, 11.6, 11.9], "ωB97M-V": [10.7, 11.4, 11.9, 12.2], "spread": [1.6, 1.3, 1.1, 1.0]}}, "log10_share_of_sites_taken_if_it_did_not_react": {"r²SCAN+rVV10": [-6.4, -7.1, -7.5, -7.8], "rev-vdW-DF2": [-6.3, -7.0, -7.5, -7.8], "optB88-vdW": [-4.7, -5.7, -6.4, -6.8], "HSE06-D3(BJ)": [-5.6, -6.4, -7.0, -7.3], "ωB97M-V": [-6.0, -6.8, -7.3, -7.6], "spread": [1.7, 1.4, 1.1, 1.0]}}, "reactions": [{"equation": "B₂H₆ → B₂H₅* + H*, in which further bonds part too, opening one of the face's Si–O bonds", "note": "By r²SCAN+rVV10 at 450 °C its product mostly falls back, so its rate rests on the assumed further step, and would be higher if that is quicker.", "vibrations": "calculated", "over_its_transition_state_from_the_bound_molecule": {"log10_prefactor_per_second_at_250_C": 11.1, "arrhenius_activation_energy_eV_at_250_C": {"r²SCAN+rVV10": 0.54, "rev-vdW-DF2": 0.56, "optB88-vdW": 0.62, "HSE06-D3(BJ)": 0.58, "ωB97M-V": 0.69}, "log10_rate_constant_per_second": {"r²SCAN+rVV10": [4.7, 5.9, 6.8, 7.4], "rev-vdW-DF2": [4.5, 5.8, 6.6, 7.3], "optB88-vdW": [3.7, 5.1, 6.1, 6.8], "HSE06-D3(BJ)": [4.2, 5.6, 6.4, 7.1], "ωB97M-V": [2.9, 4.5, 5.5, 6.3], "spread": [1.8, 1.4, 1.3, 1.1]}}, "log10_reverse_rate_constant_per_second": {"r²SCAN+rVV10": [-7.4, -3.3, -0.6, 1.4], "rev-vdW-DF2": [-6.2, -2.4, 0.2, 2.1], "optB88-vdW": [-7.1, -3.1, -0.4, 1.6], "HSE06-D3(BJ)": [-7.7, -3.6, -0.8, 1.3], "ωB97M-V": [-8.7, -4.4, -1.4, 0.7], "spread": [2.5, 2.0, 1.6, 1.4]}, "log10_rate_of_first_reaching_its_product_per_site_per_second": {"r²SCAN+rVV10": [-1.6, -1.1, -0.7, -0.4], "rev-vdW-DF2": [-1.8, -1.2, -0.8, -0.5], "optB88-vdW": [-1.0, -0.6, -0.3, 0.0], "HSE06-D3(BJ)": [-1.3, -0.9, -0.5, -0.2], "ωB97M-V": [-3.1, -2.3, -1.7, -1.3], "spread": [2.1, 1.7, 1.4, 1.3]}, "log10_rate_per_site_per_second_if_it_were_the_only_reaction": {"r²SCAN+rVV10": [-1.6, -1.1, -0.8, -1.9], "rev-vdW-DF2": [-1.8, -1.2, -1.3, -2.6], "optB88-vdW": [-1.0, -0.6, -0.4, -1.6], "HSE06-D3(BJ)": [-1.3, -0.9, -0.6, -1.5], "ωB97M-V": [-3.1, -2.3, -1.8, -2.1], "spread": [2.1, 1.7, 1.4, 1.1]}}, {"equation": "O–H* + B₂H₆ → O–B₂H₅* + H₂", "vibrations": "calculated and estimated", "over_its_transition_state_from_the_bound_molecule": {"log10_prefactor_per_second_at_250_C": 11.1, "log10_rate_constant_per_second": {"r²SCAN+rVV10": [-1.5, 0.9, 2.6, 3.8], "rev-vdW-DF2": [-1.7, 0.7, 2.4, 3.6], "optB88-vdW": [-2.2, 0.3, 2.1, 3.3], "HSE06-D3(BJ)": [-2.4, 0.2, 1.9, 3.2], "ωB97M-V": [-2.0, 0.5, 2.2, 3.5], "spread": [0.9, 0.7, 0.7, 0.6]}}, "log10_rate_per_site_per_second_if_it_were_the_only_reaction": {"r²SCAN+rVV10": [-7.8, -6.1, -4.9, -4.0], "rev-vdW-DF2": [-8.1, -6.3, -5.1, -4.2], "optB88-vdW": [-6.9, -5.4, -4.3, -3.5], "HSE06-D3(BJ)": [-8.0, -6.2, -5.0, -4.1], "ωB97M-V": [-8.0, -6.3, -5.1, -4.2], "spread": [1.2, 0.9, 0.8, 0.7]}}]}, "run_times": ["relaxations with a learned potential, and not DFT, 2 runs (103 atoms): 2 to 35 s each on one shared H100.", "anneals by molecular dynamics, and relaxations with a learned potential, and not DFT, 3 runs (101 to 103 atoms): 36 to 48 s each on one shared H100.", "search for poses with the learned potential PET-MAD-S 1.6.0 and D3 (103 atoms): 1,800 s on 16 vCPUs (AMD EPYC).", "r²SCAN+rVV10 relaxation in our DFT code, with the learned potential PET-MAD choosing the steps, 12 runs (95 to 103 atoms): 39 to 163 s each on 16 vCPUs (AMD EPYC, Intel Xeon).", "r²SCAN+rVV10 single point in our DFT code, with a search for lower electronic states, 15 runs (95 to 103 atoms): 45 to 164 s each on 16 vCPUs (AMD EPYC, Intel Xeon).", "r²SCAN+rVV10 relaxation of a molecule in our DFT code, with the learned potential PET-MAD choosing the steps, 2 runs (2 to 8 atoms): 20 to 41 s each on 8 vCPUs (AMD EPYC, Intel Xeon).", "r²SCAN+rVV10 single point of a molecule in our DFT code, with a search for lower electronic states, 2 runs (2 to 8 atoms): 33 to 58 s each on 8 vCPUs (AMD EPYC, Intel Xeon).", "search for the step's paths with the learned potential PET-MAD and D3(BJ), 2 runs (103 atoms): 4,088 to 8,112 s each on 16 vCPUs (AMD EPYC).", "first guesses at the step's saddles with the learned potential PET-MAD and D3(BJ), 2 runs (103 atoms): 456 to 483 s each on 16 vCPUs (AMD EPYC).", "searches for saddles and their ends with a learned potential, and not DFT, 6 runs (103 atoms): 17 to 470 s each on one shared H100.", "checks of the proposed structures with the learned potential PET-MAD and D3(BJ), 2 runs (103 atoms): 149 to 422 s each on 8 vCPUs (AMD EPYC, Intel Xeon).", "r²SCAN+rVV10 search for saddles and their ends in our DFT code, with the learned potential PET-MAD choosing the steps, 2 runs (103 atoms): 748 to 1,224 s each on 32 vCPUs (AMD EPYC, Intel Xeon).", "rev-vdW-DF2 single point of a molecule in our DFT code, with a search for lower electronic states, 2 runs (2 to 8 atoms): 12 to 43 s each on 8 vCPUs (AMD EPYC, Intel Xeon).", "optB88-vdW single point of a molecule in our DFT code, with a search for lower electronic states, 2 runs (2 to 8 atoms): 30 to 44 s each on 8 vCPUs (Intel Xeon).", "HSE06-D3(BJ) single point of a molecule in our DFT code, with a search for lower electronic states, 2 runs (2 to 8 atoms): 31 to 41 s each on 8 vCPUs (Intel Xeon).", "ωB97M-V single point of a molecule in our DFT code, with a search for lower electronic states, 2 runs (2 to 8 atoms): 35 to 121 s each on 8 vCPUs (AMD EPYC, Intel Xeon).", "rev-vdW-DF2 single point in our DFT code, with a search for lower electronic states, 2 runs (95 to 103 atoms): 39 s each on 16 vCPUs (AMD EPYC).", "optB88-vdW single point in our DFT code, with a search for lower electronic states, 2 runs (95 to 103 atoms): 36 to 43 s each on 16 vCPUs (AMD EPYC, Intel Xeon).", "HSE06-D3(BJ) single point in our DFT code, with a search for lower electronic states, 2 runs (95 to 103 atoms): 134 to 733 s each on 16 vCPUs (AMD EPYC, Intel Xeon).", "ωB97M-V single point in our DFT code, with a search for lower electronic states, 2 runs (95 to 103 atoms): 395 to 1,075 s each on 16 vCPUs (AMD EPYC, Intel Xeon).", "rev-vdW-DF2 single points on 3 structures in our DFT code, with a search for lower electronic states (103 atoms): 274 s on 16 vCPUs (Intel Xeon).", "optB88-vdW single points on 3 structures in our DFT code, with a search for lower electronic states (103 atoms): 200 s on 16 vCPUs (AMD EPYC).", "HSE06-D3(BJ) single points on 3 structures in our DFT code, with a search for lower electronic states (103 atoms): 1,287 s on 16 vCPUs (Intel Xeon).", "ωB97M-V single points on 3 structures in our DFT code, with a search for lower electronic states (103 atoms): 3,945 s on 16 vCPUs (Intel Xeon).", "rev-vdW-DF2 single points on 5 structures in our DFT code, with a search for lower electronic states (103 atoms): 526 s on 16 vCPUs (Intel Xeon).", "optB88-vdW single points on 5 structures in our DFT code, with a search for lower electronic states (103 atoms): 186 s on 16 vCPUs (AMD EPYC).", "HSE06-D3(BJ) single points on 5 structures in our DFT code, with a search for lower electronic states (103 atoms): 797 s on 16 vCPUs (AMD EPYC).", "ωB97M-V single points on 5 structures in our DFT code, with a search for lower electronic states (103 atoms): 2,051 s on 16 vCPUs (AMD EPYC).", "r²SCAN+rVV10 force constants by finite differences in our DFT code, 4 runs (95 to 103 atoms): 117 to 486 s each on 16 vCPUs (AMD EPYC).", "r²SCAN+rVV10 force constants by finite differences in our DFT code (8 atoms): 298 s on 8 vCPUs (Intel Xeon)."]}